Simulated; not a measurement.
{"formula": "Sc5Co4Ru", "space_group": "P4/mmm", "property": "relaxed structure and formation energy", "method": {"name": "r²SCAN", "program": "dft", "known_error": "On magnetic metals in our tests, it missed measured formation enthalpies by 0.08 eV per atom and volumes by 2% on average. Its competing phases and elements may have used any of our builds. Put on one zero, their energies agreed within 0.13 meV per atom in nine of ten, but about one magnetic run in fifty ended in another state."}, "notes": ["A learned potential took the relaxation's first steps, and DFT finished it. No distortion of lower symmetry was looked for, except any that an order of spins or orbitals brings, so the crystal may be unstable against one.", "The hull is built from a list of measured and predicted phases of these elements, in the same method. Most of those were relaxed by a learned potential and then loosely by DFT, which in a few left the potential's cell as it was.", "In our tests the cohesive energies of 22 transition metals missed by 0.4 eV per atom on average, and a compound carries its elements' errors in proportion.", "The states at the Fermi level are averaged over about 0.1 eV.", "A label such as Sc1 counts that element's sites, in the structure's order.", "The formation energy is relative to hcp Sc (ferromagnetic in r²SCAN, unlike the real metal; the moments lower that metal by about 40 meV per Sc atom), ferromagnetic fcc Co (lower in r²SCAN than its usual form) and hcp Ru.", "Our list of phases has no other structure of this formula, so none was compared.", "r²SCAN puts the magnetic metals Cr, Fe and Co too low in energy beside many of their compounds, so one that has been made can seem unstable, most of all where that element is among its competing phases. In our tests, the formation energies of CoSb, Co₂P, Zr₂Co, HfCo₂, FeGe, FeSi and Cr₃Si lay about 0.1 to 0.2 eV per atom above measured ones, but those of Pt's alloys with Cr or Fe (CrPt₃, FePt, FePt₃ and Fe₃Pt) lay about as far below.", "r²SCAN can give a metal moments that are too large, or that the real one lacks, and can choose the wrong order."], "values": {"formation_energy_eV_per_atom": -0.357, "energy_above_hull_meV_per_atom": 3, "cohesive_energy_eV_per_atom": 4.89, "band_gap_eV": 0.0, "states_at_fermi_level_per_eV_per_atom": 0.32, "unenhanced_sommerfeld_coefficient_mJ_per_K2_per_mol_of_atoms": 0.76, "density_g_per_cm3": 5.94, "volume_Å3_per_atom": 15.69, "magnetic_order": "antiferromagnetic", "kind_of_order_is_decided_in_this_method": true, "net_moment_μB_per_formula_unit": 0.0, "dimensions_of_bonding": 3, "is_polar": false, "nearest_neighbours_Å": {"Sc–Co": 2.7, "Sc–Ru": 2.74}, "neighbours": {"Sc1": "8 Co at 2.72 Å and 6 Sc (2 at 3.09 and 4 at 3.18 Å)", "Sc2": "8 Co (4 at 2.70 and 4 at 2.74 Å) and 6 Sc (1 at 3.09, 1 at 3.11 and 4 at 3.18 Å)", "Sc3": "4 Ru at 2.74 Å, 4 Co at 2.76 Å and 6 Sc (1 at 3.11, 1 at 3.15 and 4 at 3.18 Å)", "Co1": "8 Sc (4 at 2.72 and 4 at 2.74 Å) and 6 Co (2 at 3.06 and 4 at 3.18 Å)", "Co2": "8 Sc (4 at 2.70 and 4 at 2.76 Å), 5 Co (1 at 3.06 and 4 at 3.18 Å) and 1 Ru at 3.18 Å", "Ru": "8 Sc at 2.74 Å, 4 Ru at 3.18 Å and 2 Co at 3.18 Å"}, "lowest_mixture_of_other_formulas": [{"formula": "ScCo", "space_group": "Pm-3m", "share_of_atoms": 0.6, "formation_energy_eV_per_atom": -0.295, "structure_is_from": "the Materials Project"}, {"formula": "Sc3Ru2", "space_group": "I4/mmm", "share_of_atoms": 0.25, "formation_energy_eV_per_atom": -0.564, "structure_is_by_analogy": true}, {"formula": "ScCo2", "space_group": "Fd-3m", "share_of_atoms": 0.15, "formation_energy_eV_per_atom": -0.275, "structure_is_from": "the Materials Project"}], "energy_above_that_mixture_meV_per_atom": 3}, "structure": {"cell": {"a": 3.176, "c": 15.552}, "sites": [["Sc", "1a", 0, 0, 0], ["Sc", "2g", 0, 0, 0.199], ["Sc", "2g", 0, 0, 0.3988], ["Co", "2h", 0.5, 0.5, 0.0985], ["Co", "2h", 0.5, 0.5, 0.2955], ["Ru", "1d", 0.5, 0.5, 0.5]], "relaxed_in": "r²SCAN", "before_relaxation": {"source": "a calculated one from the Alexandria database", "space_group": "P4/mmm", "cell": {"a": 3.149, "c": 15.609}, "sites": [["Sc", "1a", 0, 0, 0], ["Sc", "2g", 0, 0, 0.1985], ["Sc", "2g", 0, 0, 0.3984], ["Co", "2h", 0.5, 0.5, 0.0986], ["Co", "2h", 0.5, 0.5, 0.2954], ["Ru", "1d", 0.5, 0.5, 0.5]]}}, "notes_on_the_results": {"notes": ["The relaxed crystal is itself among the listed phases, one from Alexandria."]}, "run_times": {"relaxation_and_ground_state": ["The learned potential PET-OMat, first guess at the structure, which DFT may not use (10 atoms): 8 s on 4 vCPUs (AMD EPYC).", "r²SCAN single point, 2 runs (10 atoms, spin-polarised): 21 s (50 k-points) and 50 s (324 k-points, light settings) on 4 vCPUs (AMD EPYC).", "r²SCAN single point (20 atoms, 196 k-points, spin-polarised, light settings): 2.7 min on 16 vCPUs (AMD EPYC).", "r²SCAN relaxation, 6 runs (spin-polarised): from 17 s (10 atoms, 288 k-points, 5 steps) to 47 s (20 atoms, 120 k-points, 5 steps) on 16 vCPUs (AMD EPYC), summing to 2.7 min.", "r²SCAN single point, 9 runs (10 atoms, light settings): from 11 s (324 k-points) to 31 s (324 k-points, spin-polarised) on 4 vCPUs (AMD EPYC), summing to 3.4 min.", "r²SCAN single point, 22 runs (spin-polarised): from 15 s (20 atoms, 162 k-points, light settings) to 78 s (20 atoms, 200 k-points, light settings) on 16 vCPUs (AMD EPYC), summing to 9.1 min.", "r²SCAN single point with band energies (10 atoms, 576 k-points, bands at 162 k-points, spin-polarised): 33 s on 16 vCPUs (AMD EPYC).", "Together these used 4.3 vCPU-hours."]}}